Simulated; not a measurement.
{"material": "amorphous Si₇₄P₁₁B₈Al₇ oxide", "family": "silicate glasses and oxynitrides", "design": {"base": "Si", "second": "B", "second_percent": 8, "third": "Al", "third_percent": 7, "fourth": "P", "fourth_percent": 11, "nitrogen": 0}, "nominal_atomic_percent": {"Al": 2.35, "B": 2.68, "O": 66.44, "P": 3.69, "Si": 24.83}, "method": "The learned potential PET-MAD-S 1.6 cooled 6 melts of about 100 atoms (starting temperature 4400 to 4500 K) at 120 K/ps, with its pressure corrected to DFT's, to 45% of their starting temperature, and then to 300 K in a few ps. r²SCAN+rVV10 then relaxed each glass's atoms and volume at 0 K. Springs kept the hot anions from pairing. So fast a quench leaves more disorder than a real glass has, and the composition may really crystallise or unmix. VASP then calculated the cells in r²SCAN+rVV10 at one k-point, without spin. A cell counts as relaxed if no force is over 0.15 eV/Å. A learned potential proposes how the ions follow a strain or a field, and directions in which it slides are pinned. That can leave one cell's modulus a fifth too high. The moduli are Voigt's averages, an upper bound. Neighbours are counted within 1.32 times the cation's usual distance to its three nearest anions, and their means are over the cations. The mean bond length averages each kind of bond's median. The formation energy is from the elements' crystals and molecules, whose runs had their own cutoff and k-meshes, with no correction. The electrons' responses are plain r²SCAN's. The spectrum is of independent electrons on a finer mesh, with the empty bands raised by HSE06's shift. Tauc's line is fitted where α is 30,000 to 200,000 per cm, and no gap is given where it ends well below the cells' lowest transitions. The index is at 633 nm, from ε∞ in a finite field, with that spectrum's dispersion.", "check_against_measurements": {"summary": "Against measurements on dense films and bulk glasses of oxides and oxynitrides, this method's mean error, and its root-mean-square error in a change, were: density 1% low and 5% (45 cases); Young's modulus 18% low and 21% (29 cases); index 1% high and 3% (34 cases); dielectric constant κ 3% low and 37% (76 cases); Tauc gap 13% low and 23% (31 cases, and 1 with no value). Over amorphous materials of all sorts, they were 1% high and 2% for 50 bond lengths, and 1% high and 13% for 53 coordination numbers. No formation energy or thermal conductivity was compared.", "properties": {"density": {"bar": "met", "least_change_taken_as_resolved": "12%"}, "Young's modulus": {"bar": "missed, with an error in a change of 21% (23% among films), against a bar of 11% and 64% for predicting no change", "least_change_taken_as_resolved": "26%"}, "refractive index": {"bar": "missed, with an error in a change of 4.1% among films, against a bar of 3.5% and 19% for predicting no change", "least_change_taken_as_resolved": "7%"}, "dielectric constant κ": {"bar": "missed, with an error in a change of 37% (45% among films), against a bar of 15% and 90% for predicting no change", "least_change_taken_as_resolved": "57%"}, "Tauc gap": {"bar": "missed, with an error in a change of 23%, against a bar of 9% and 39% for predicting no change", "least_change_taken_as_resolved": "26%"}, "mean bond length": {"bar": "missed, with an error in a change of 2.7% among films, against a bar of 2% and 22% for predicting no change", "least_change_taken_as_resolved": "4%"}, "mean coordination number": {"bar": "missed, with an error in a change of 13% (15% among films), against a bar of 10% and 69% for predicting no change", "least_change_taken_as_resolved": "17%"}}}, "density_g_per_cm3": {"mean": 2.278, "standard_error": 0.036, "cells": 6}, "youngs_modulus_gpa": {"mean": 63.084, "standard_error": 2.664, "cells": 6}, "refractive_index": {"mean": 1.472, "standard_error": 0.007, "cells": 4}, "static_dielectric_constant": {"mean": 4.079, "standard_error": 0.087, "cells": 4}, "tauc_gap_ev": {"mean": 7.692, "standard_error": 0.019, "cells": 4}, "mean_coordination": {"mean": 3.935, "standard_error": 0.009, "cells": 6}, "mean_bond_length_angstrom": {"mean": 1.606, "standard_error": 0.002, "cells": 6}, "formation_energy_ev_per_atom": {"mean": -2.856, "standard_error": 0.004, "cells": 6}, "reuss_lower_bound_on_youngs_modulus_gpa": 55.545, "neighbours": {"Al": {"O": {"number": 4.071, "median_distance_angstrom": 1.737}}, "B": {"O": {"number": 3.0, "median_distance_angstrom": 1.368}}, "O": {"Al": {"number": 0.143, "median_distance_angstrom": 1.737}, "B": {"number": 0.121, "median_distance_angstrom": 1.368}, "P": {"number": 0.221, "median_distance_angstrom": 1.542}, "Si": {"number": 1.503, "median_distance_angstrom": 1.621}}, "P": {"O": {"number": 4.0, "median_distance_angstrom": 1.542}}, "Si": {"O": {"number": 4.013, "median_distance_angstrom": 1.621}}}, "spectrum": {"note": "Near and below the gap it includes the defect states that so fast a quench leaves.", "photon_energy_ev": [6.7, 7.2, 7.7, 8.2, 8.7, 9.2, 9.7, 10.2, 10.7], "epsilon_2": [0.003, 0.014, 0.037, 0.083, 0.188, 0.367, 0.661, 1.042, 1.438]}, "notes_on_the_results": {"remarks": ["HSE06's highest filled and lowest empty levels at Γ, which may be a defect's, lie 6.70, 6.36, 6.52, 6.59 eV apart in the cells. It puts the six levels on each side of the gap 1.14 eV further apart, on average, than r²SCAN does.", "Tauc's line is fitted to the cells' mean r²SCAN spectrum of independent electrons, raised by that much, where α is 30,000 to 200,000 cm⁻¹. α first reaches 10,000 cm⁻¹ at 7.75 eV and 100,000 cm⁻¹ at 9.25 eV.", "The cells' own indices are 1.470, 1.484, 1.483, 1.453, and those cells' mean density is 2.242 g/cm³."]}, "run_times": ["melt and quench on the learned potential PET-MAD-S 1.6 (with VASP's single points, to correct its pressure), 6 runs (98 to 104 atoms): 6,299 to 17,530 s each on 4 vCPUs (AMD EPYC).", "r²SCAN+rVV10 relaxation in VASP, 6 runs (98 to 104 atoms): 308 to 650 s each on 16 vCPUs (AMD EPYC).", "r²SCAN response to a field in VASP, 4 runs (98 to 104 atoms): 1,362 to 2,126 s each on 16 vCPUs (AMD EPYC).", "r²SCAN+rVV10 force constants in VASP, 4 runs (98 to 104 atoms): 585 to 857 s each on 16 vCPUs (AMD EPYC, Intel Xeon).", "r²SCAN+rVV10 elastic constants in VASP, 6 runs (98 to 104 atoms): 996 to 1,556 s each on 16 vCPUs (AMD EPYC).", "HSE06 levels in VASP, 4 runs (98 to 104 atoms): 162 to 208 s each on 16 vCPUs (AMD EPYC, Intel Xeon).", "r²SCAN optical spectrum in VASP, 4 runs (98 to 104 atoms): 327 to 828 s each on 16 vCPUs (AMD EPYC, Intel Xeon).", "r²SCAN response to a field in VASP (again, by damped steps, as the Born charges had missed their sum rule), 3 runs (98 to 104 atoms): 1,257 to 3,255 s each on 16 vCPUs (AMD EPYC, Intel Xeon)."]}